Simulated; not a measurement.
{"property": "hyperfine couplings of a paramagnetic defect, as ESR and ENDOR would see them", "host": "polar orthorhombic HfO₂", "formula": "HfO2", "defect": "In on a site of Hf", "symbol": "In_Hf", "charge": 1, "spin_S": "1", "method": "Every coupling is calculated by DFT, and not measured, in the plane-wave PAW program VASP 6.6.1 (a patched build), with the tensors as in Szász, Hornos, Marsman and Gali (Phys. Rev. B 88, 075202). Each is under its method's name: the screened hybrid HSE06; DD-PBE0, an unscreened hybrid with a share of 1/ε∞ = 0.212 of exact exchange (with ε∞ from r²SCAN in our DFT code); the meta-GGA r²SCAN; or the GGA PBEsol. With less exact exchange a trapped carrier tends to spread further. The cell has 144 sites, on r²SCAN's lattice from our DFT code, with the Γ point alone, a cutoff of 400 eV and the PAW files Hf_sv, In_d and O. The starting structure and the spin came from an earlier search over sites, shapes and spins, in r²SCAN and HSE06 in our DFT code. HSE06 relaxed it at that spin, aiming at forces under 0.05 eV/Å. Each method was then made self-consistent at that one structure and spin, from HSE06's orbitals. The contact term includes VASP's perturbative term for the core's polarisation at O, which VASP finds with a GGA's potential in every method. It leaves out the frozen core's polarisation at Hf and In. No quadrupole coupling is given for Hf, as the field gradient there depends too much on the PAW file or on spin–orbit coupling. No zero-field splitting is given, since this method can't give one for spins on heavier atoms or on separate anions. The calculation is scalar-relativistic, with no spin–orbit coupling, and so has no g shift and no orbital term. It has no vibrations either. Nuclear spins, moments and abundances are from EasySpin's table, after Stone (IAEA INDC(NDS)-0658 and 0650).", "lab_check": "For nuclei other than transition-metal guests' own, the method passed its check against 73 measured couplings of 45 centres: HSE06's median error in a coupling's size was 7%, with 65 within 30%. DD-PBE0's was 7%, r²SCAN's 10% and PBEsol's 19%. HSE06's median error in 16 measured quadrupole couplings' sizes was 8%, and 58 of 71 centres had the point group of their source's model. Signs weren't checked, and many of the measured values were read from abstracts or from others' tables. Another 8 measured centres have no finished calculation.", "known_error": "In tests in HSE06 on a few centres, the largest coupling of the atom with the most spin changed by up to 7% in a cell twice as large (5 centres, in SiC, AlN, Si₃N₄ and HfO₂), by up to 3% with a higher cutoff and finer grids (9 centres), and by under 1% when relaxed further (10). In the first two of those tests, weaker couplings changed by up to 11% and 6%. All of those were at the Γ point. For five more centres in smaller cells of InGaZnO₄, In₂O₃ and ZnO, three of them at a mean-value point, the higher cutoff and finer grids changed none by over 4%. In narrower gaps the spin reaches further, and the errors are larger: for Se⁺ in Si, in PBEsol, 512 sites on a mesh changed the nearest Si's coupling by about 20%, and a weaker one by over a factor of two. Each PAW file was tested on a few small radicals or free ions, against all-electron X2C in PySCF in the same functional, with the coupling's operator by our own code. Each isotope below has VASP's error in a for the worst test with s-like spin, and for the worst with pure p or d spin, whose a comes from polarisation alone, where there was such a test. Those errors are percentages of the all-electron HSE06 value, and a positive one lies on the side away from zero. With p or d spin, much of r²SCAN's and PBEsol's difference from HSE06 in a is this error in the core's treatment, so b and the atoms' spins compare the functionals more fairly. The field gradients weren't tested in that way. Quadrupole couplings of B, Zn, Ga, Ge and In may be somewhat off. Searching 61 defects again, with three times the random moves, found a lower state at 7 of their 183 stable charges (4%).", "definitions": "Couplings are for H = S·A·I, with the state's whole spin S, and include the sign of the isotope's magnetic moment. The isotropic part a is the contact term. The axial part b is half of the dipolar principal value of largest size, so an axial tensor has a + 2b along its axis and a − b across it. At g = 2, 28.0 MHz splits a line by 1 mT. Vzz is the electric field gradient's principal value of largest size, and η is |Vxx − Vyy|/|Vzz|. In the methods other than HSE06, b and Vzz are from the principal values whose axes lie nearest to HSE06's. An atom's spin is the net spin, in electrons, of all the space that is nearer to it than to any other atom, so a vacancy's is shared among its neighbours. The parts by angular momentum are those within its PAW sphere, which misses much of a diffuse orbital and can take in some of a neighbour's. Places are in Å from the defect's middle. They and the axes are in the Cartesian frame of the primitive cell below. A small v is a vacancy.", "notes": ["The search met a lower state, at this charge or another, in which the host had rearranged further or another defect had formed. That state wasn't taken as a start.", "In the search for starts this host's cell held electrons even around isovalent Zr, so a weakly held electron may be partly the host's own."], "structure_in_HSE06": {"in_words": "One In lies on a 7-fold site of Hf, with 7 O at 2.06 to 2.44 Å.", "atoms_as_element_x_y_z_spin": ["In 0.00 0.00 0.00 0.00", "O -0.77 -1.78 -0.70 0.03", "O -1.37 0.95 1.31 0.01", "O 1.14 1.32 -1.28 0.01", "O 1.29 1.30 1.32 0.01", "O -1.61 1.02 -1.28 0.00", "O 0.71 -1.17 1.89 0.72", "O 2.02 -1.12 -0.78 0.53", "O 3.06 -1.72 1.85 0.20", "O 4.28 -1.68 -0.68 0.42"]}, "spin_on_all_atoms_by_element": {"HSE06": {"Hf": -0.07, "In": 0.0, "O": 2.07}, "DD-PBE0": {"Hf": -0.07, "In": 0.0, "O": 2.07}, "r²SCAN": {"Hf": -0.07, "In": 0.0, "O": 2.08}, "PBEsol": {"Hf": -0.06, "In": 0.0, "O": 2.06}}, "isotopes": {"¹¹⁵In": {"I": "9/2", "γ/2π_MHz/T": 9.386, "Q_barn": 0.77, "natural_abundance_percent": 95.71, "tests_on_radicals": {"with s-like spin": {"all_electron_a_in_HSE06_MHz": 3007, "VASP's_error_percent": {"HSE06": -3, "r²SCAN": 0, "PBEsol": 1}}, "with pure p spin": {"all_electron_a_in_HSE06_MHz": -489, "VASP's_error_percent": {"HSE06": -3, "r²SCAN": 2, "PBEsol": -2}}, "VASP's_error_in_b_in_HSE06_percent": 0}}, "¹⁷O": {"I": "5/2", "γ/2π_MHz/T": -5.774, "Q_barn": -0.0256, "natural_abundance_percent": 0.038, "tests_on_radicals": {"with s-like spin": {"all_electron_a_in_HSE06_MHz": -275, "VASP's_error_percent": {"HSE06": 3, "r²SCAN": 15, "PBEsol": 6}}, "with pure p spin": {"all_electron_a_in_HSE06_MHz": -58.8, "VASP's_error_percent": {"HSE06": 5, "r²SCAN": 69, "PBEsol": 19}}, "VASP's_error_in_b_in_HSE06_percent": 2}}, "¹⁷⁷Hf": {"I": "7/2", "γ/2π_MHz/T": 1.728, "Q_barn": 3.37, "natural_abundance_percent": 18.6, "tests_on_radicals": {"with pure d spin": "none", "with s-like spin": {"all_electron_a_in_HSE06_MHz": 511, "VASP's_error_percent": {"HSE06": 10, "r²SCAN": 10, "PBEsol": 12}}, "VASP's_error_in_b_in_HSE06_percent": -7}}}, "about_the_shells": "No symmetry was imposed on the runs. The approximate point group has those of the crystal's operations that keep the nearby atoms within 0.07 Å (0.2 Å in a flexible network, if its bonds match), and the main spins and their couplings within 15%, in HSE06 or on a mesh if one was run. Spins and tensors are averaged over it, since the supercell and its k-point often have less symmetry than the defect. Where they split like nuclei by more than that, the group found is too low. A shell is the nuclei of one element that lie about as far from the defect's middle and whose principal values match within about 5% of the largest, by symmetry or by chance. Its values are their mean, and its place, neighbours and axis are those of one of them. Only the defect's own atoms, those with the most spin and the most strongly coupled are given, and none that lies nearly as close to the defect's image in the next cell. The values are for one frozen structure, whose spin can be gathered on fewer atoms than ESR finds. A real centre that hops or tunnels between like distortions shows their average, and one on another of the host's sites may differ.", "approximate_point_group": "C1", "shells": [{"nucleus": "¹¹⁵In", "count": 1, "role": "the defect's own", "place_Å": "0.00 0.00 0.00", "from_the_nearest_atom_with_the_most_spin_Å": 2.33, "neighbours": "7 O at 2.06 to 2.44 Å", "spin_on_each_atom": {"HSE06": -0.002, "DD-PBE0": -0.002, "r²SCAN": -0.002, "PBEsol": 0.001}, "spin_in_its_sphere_in_HSE06": {"s": -0.007, "p": -0.004, "d": 0.005}, "isotropic_a_MHz": {"HSE06": -84.8, "DD-PBE0": -82.7, "r²SCAN": -84.6, "PBEsol": -61.6}, "axial_b_MHz": {"HSE06": 1.09, "DD-PBE0": 1.06, "r²SCAN": 0.9, "PBEsol": 0.76}, "principal_values_in_HSE06_MHz": [-86.2, -85.5, -82.6], "axis_of_b_in_HSE06": "0.98 -0.05 -0.19", "quadrupole_coupling_eQVzz/h_MHz": {"HSE06": -185, "DD-PBE0": -182, "r²SCAN": -168, "PBEsol": -158}, "η_in_HSE06": 0.89}, {"nucleus": "¹⁷O", "count": 1, "role": "the one with the most spin in HSE06", "place_Å": "0.71 -1.17 1.89", "neighbours": "2 Hf at 2.12 to 2.18 Å, 1 In at 2.33 Å and 1 O at 2.42 Å", "spin_on_each_atom": {"HSE06": 0.723, "DD-PBE0": 0.699, "r²SCAN": 0.619, "PBEsol": 0.498}, "spin_in_its_sphere_in_HSE06": {"s": 0.011, "p": 0.597}, "isotropic_a_MHz": {"HSE06": -23.5, "DD-PBE0": -21.4, "r²SCAN": -39.3, "PBEsol": -11.1}, "core's_part_of_a_in_HSE06_MHz": 47.6, "axial_b_MHz": {"HSE06": -55.2, "DD-PBE0": -53.5, "r²SCAN": -47.7, "PBEsol": -37.0}, "principal_values_in_HSE06_MHz": [-134, 32.5, 30.8], "axis_of_b_in_HSE06": "0.81 -0.55 -0.19", "quadrupole_coupling_eQVzz/h_MHz": {"HSE06": -12.0, "DD-PBE0": -11.6, "r²SCAN": -9.88, "PBEsol": -7.11}, "η_in_HSE06": 0.03}, {"nucleus": "¹⁷O", "count": 1, "place_Å": "2.02 -1.12 -0.78", "from_the_nearest_atom_with_the_most_spin_Å": 2.97, "neighbours": "2 Hf at 2.03 to 2.14 Å, 1 O at 2.34 Å and 1 In at 2.44 Å", "spin_on_each_atom": {"HSE06": 0.526, "DD-PBE0": 0.516, "r²SCAN": 0.484, "PBEsol": 0.432}, "spin_in_its_sphere_in_HSE06": {"s": 0.009, "p": 0.447}, "isotropic_a_MHz": {"HSE06": -21.2, "DD-PBE0": -19.0, "r²SCAN": -32.9, "PBEsol": -11.1}, "core's_part_of_a_in_HSE06_MHz": 36.0, "axial_b_MHz": {"HSE06": -41.7, "DD-PBE0": -40.9, "r²SCAN": -38.2, "PBEsol": -32.4}, "principal_values_in_HSE06_MHz": [-105, 21.2, 19.8], "axis_of_b_in_HSE06": "0.99 0.09 0.11", "quadrupole_coupling_eQVzz/h_MHz": {"HSE06": -9.33, "DD-PBE0": -9.13, "r²SCAN": -8.29, "PBEsol": -7.07}, "η_in_HSE06": 0.3}, {"nucleus": "¹⁷O", "count": 1, "place_Å": "4.28 -1.68 -0.68", "from_the_nearest_atom_with_the_most_spin_Å": 4.43, "neighbours": "3 Hf at 2.11 to 2.25 Å and 1 O at 2.34 Å", "spin_on_each_atom": {"HSE06": 0.415, "DD-PBE0": 0.413, "r²SCAN": 0.395, "PBEsol": 0.365}, "spin_in_its_sphere_in_HSE06": {"s": 0.009, "p": 0.357}, "isotropic_a_MHz": {"HSE06": -24.8, "DD-PBE0": -23.0, "r²SCAN": -32.5, "PBEsol": -14.3}, "core's_part_of_a_in_HSE06_MHz": 28.9, "axial_b_MHz": {"HSE06": -33.3, "DD-PBE0": -33.0, "r²SCAN": -31.1, "PBEsol": -27.4}, "principal_values_in_HSE06_MHz": [-91.4, 9.17, 7.69], "axis_of_b_in_HSE06": "0.87 -0.45 0.21", "quadrupole_coupling_eQVzz/h_MHz": {"HSE06": -5.85, "DD-PBE0": -5.79, "r²SCAN": -5.25, "PBEsol": -4.49}, "η_in_HSE06": 0.1}, {"nucleus": "¹⁷O", "count": 1, "place_Å": "3.06 -1.72 1.85", "from_the_nearest_atom_with_the_most_spin_Å": 2.42, "neighbours": "3 Hf at 2.04 to 2.25 Å", "spin_on_each_atom": {"HSE06": 0.203, "DD-PBE0": 0.215, "r²SCAN": 0.232, "PBEsol": 0.237}, "spin_in_its_sphere_in_HSE06": {"s": 0.005, "p": 0.18}, "isotropic_a_MHz": {"HSE06": -15.4, "DD-PBE0": -14.5, "r²SCAN": -19.8, "PBEsol": -9.24}, "core's_part_of_a_in_HSE06_MHz": 14.6, "axial_b_MHz": {"HSE06": -16.8, "DD-PBE0": -17.6, "r²SCAN": -18.6, "PBEsol": -17.8}, "principal_values_in_HSE06_MHz": [-49.1, 1.96, 0.79], "axis_of_b_in_HSE06": "1.00 0.05 -0.08", "quadrupole_coupling_eQVzz/h_MHz": {"HSE06": -3.5, "DD-PBE0": -3.65, "r²SCAN": -3.68, "PBEsol": -3.46}, "η_in_HSE06": 0.65}, {"nucleus": "¹⁷⁷Hf", "count": 1, "place_Å": "2.64 -2.87 0.06", "from_the_nearest_atom_with_the_most_spin_Å": 3.16, "neighbours": "7 O at 2.03 to 2.18 Å", "spin_on_each_atom": {"HSE06": -0.024, "DD-PBE0": -0.022, "r²SCAN": -0.021, "PBEsol": -0.015}, "spin_in_its_sphere_in_HSE06": {"s": -0.001, "p": -0.001, "d": -0.023}, "isotropic_a_MHz": {"HSE06": -14.2, "DD-PBE0": -13.5, "r²SCAN": -13.0, "PBEsol": -10.6}, "axial_b_MHz": {"HSE06": 0.37, "DD-PBE0": 0.36, "r²SCAN": 0.35, "PBEsol": 0.29}, "principal_values_in_HSE06_MHz": [-14.8, -14.4, -13.5], "axis_of_b_in_HSE06": "-0.07 0.61 0.79"}, {"nucleus": "¹⁷O", "count": 1, "place_Å": "-1.96 -1.71 1.84", "from_the_nearest_atom_with_the_most_spin_Å": 2.73, "neighbours": "3 Hf at 2.06 to 2.15 Å", "spin_on_each_atom": {"HSE06": 0.043, "DD-PBE0": 0.046, "r²SCAN": 0.062, "PBEsol": 0.075}, "spin_in_its_sphere_in_HSE06": {"s": 0.001, "p": 0.039}, "isotropic_a_MHz": {"HSE06": -3.1, "DD-PBE0": -2.94, "r²SCAN": -4.75, "PBEsol": -2.25}, "core's_part_of_a_in_HSE06_MHz": 3.21, "axial_b_MHz": {"HSE06": -3.88, "DD-PBE0": -4.14, "r²SCAN": -5.32, "PBEsol": -5.96}, "principal_values_in_HSE06_MHz": [-10.9, 0.82, 0.73], "axis_of_b_in_HSE06": "0.90 0.43 -0.10", "quadrupole_coupling_eQVzz/h_MHz": {"HSE06": 1.07, "DD-PBE0": 1.01, "r²SCAN": 0.89, "PBEsol": 0.86}, "η_in_HSE06": 0.59}, {"nucleus": "¹⁷⁷Hf", "count": 1, "place_Å": "2.38 0.04 2.62", "from_the_nearest_atom_with_the_most_spin_Å": 2.18, "neighbours": "7 O at 2.04 to 2.21 Å", "spin_on_each_atom": {"HSE06": -0.016, "DD-PBE0": -0.016, "r²SCAN": -0.015, "PBEsol": -0.011}, "spin_in_its_sphere_in_HSE06": {"s": -0.001, "p": -0.001, "d": -0.016}, "isotropic_a_MHz": {"HSE06": -9.81, "DD-PBE0": -9.52, "r²SCAN": -9.3, "PBEsol": -7.4}, "axial_b_MHz": {"HSE06": -0.35, "DD-PBE0": -0.33, "r²SCAN": -0.28, "PBEsol": -0.17}, "principal_values_in_HSE06_MHz": [-10.5, -9.79, -9.15]}], "agreement_between_methods": {"about": "Each is against HSE06. The overlap is 1 − Σ|s − s′|/Σ(|s| + |s′|) over all atoms, and is 1 where their spins are the same. The counts and the mean are over the shells above that have a principal value of 5 MHz or more in HSE06, and the mean is of the changes' sizes, in the principal value whose axis lies nearest to that of HSE06's largest. DD-PBE0 has nearly HSE06's share of exact exchange in this host, so their agreement is little test.", "DD-PBE0": {"overlap_of_the_atoms'_spins": 0.98, "shells_with_the_same_sign_of_a": "8 of 8", "same_strongest_shell": true, "mean_change_in_the_largest_principal_value_percent": 3}, "r²SCAN": {"overlap_of_the_atoms'_spins": 0.92, "shells_with_the_same_sign_of_a": "8 of 8", "same_strongest_shell": true, "mean_change_in_the_largest_principal_value_percent": 10}, "PBEsol": {"overlap_of_the_atoms'_spins": 0.82, "shells_with_the_same_sign_of_a": "8 of 8", "same_strongest_shell": true, "mean_change_in_the_largest_principal_value_percent": 26}}, "host_crystal": {"space_group": "Pca2_1", "primitive_cell_Å": ["0.0000 5.0301 0.0000", "0.0000 0.0000 5.0588", "5.2461 0.0000 0.0000"], "supercell_matrix": [[-2, 1, -1], [1, -2, -1], [-1, -2, 1]], "nearest_image_Å": 12.4}, "run_times": ["a rough start in PBEsol or PBEsol+U, an HSE06 relaxation, and the couplings in HSE06 and then in the three other methods, in VASP (144 atoms): 8,316 s on 16 vCPUs (Intel Xeon)."]}